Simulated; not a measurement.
{"formula": "C22H17As", "space_group": "P2_1", "property": "electric field gradients and quadrupole couplings", "method": {"name": "r²SCAN+rVV10", "program": "dft", "known_error": "In our tests on 74 crystals, 83 quadrupole couplings of various elements lay typically 10% from the measured ones, and within 25% four times in five, though small ones can be far off."}, "notes": ["The gradients are for atoms at rest. Vzz is the tensor's principal value of largest size. A coupling is the size of eQVzz/h, for the isotope's tabulated quadrupole moment Q (Stone, IAEA, INDC(NDS)-0833, 2021). A site's number counts its element's sites in the structure's order.", "Our tests had no ²H. Where water or a CH₃, NH₃ or NH₄ group turns, a measured coupling is an average, and can be far smaller.", "The remaining notes are on the crystal's structure and ground state.", "In a crystal of molecules, the gap in r²SCAN+rVV10 was typically 35 to 45% narrower than by G₀W₀ in our tests."], "caution": "Some of these results are doubtful; see the notes after them.", "values": {"sites": {"C1": {"Vzz_1e21_V_per_m2": 2.21, "asymmetry": 0.78}, "C2": {"Vzz_1e21_V_per_m2": 2.83, "asymmetry": 0.18}, "C3": {"Vzz_1e21_V_per_m2": 2.68, "asymmetry": 0.26}, "C4": {"Vzz_1e21_V_per_m2": 2.65, "asymmetry": 0.41}, "C5": {"Vzz_1e21_V_per_m2": 2.87, "asymmetry": 0.18}, "C6": {"Vzz_1e21_V_per_m2": 3.16, "asymmetry": 0.04}, "C7": {"Vzz_1e21_V_per_m2": 2.86, "asymmetry": 0.15}, "C8": {"Vzz_1e21_V_per_m2": 2.12, "asymmetry": 0.79}, "C9": {"Vzz_1e21_V_per_m2": 2.92, "asymmetry": 0.16}, "C10": {"Vzz_1e21_V_per_m2": 3.13, "asymmetry": 0.12}, "C11": {"Vzz_1e21_V_per_m2": 2.75, "asymmetry": 0.33}, "C12": {"Vzz_1e21_V_per_m2": 2.76, "asymmetry": 0.14}, "C13": {"Vzz_1e21_V_per_m2": 2.23, "asymmetry": 0.97}, "C14": {"Vzz_1e21_V_per_m2": 2.94, "asymmetry": 0.08}, "C15": {"Vzz_1e21_V_per_m2": 2.61, "asymmetry": 0.28}, "C16": {"Vzz_1e21_V_per_m2": 3.11, "asymmetry": 0.09}, "C17": {"Vzz_1e21_V_per_m2": 2.94, "asymmetry": 0.09}, "C18": {"Vzz_1e21_V_per_m2": 2.98, "asymmetry": 0.18}, "C19": {"Vzz_1e21_V_per_m2": 2.99, "asymmetry": 0.13}, "C20": {"Vzz_1e21_V_per_m2": 2.83, "asymmetry": 0.15}, "C21": {"Vzz_1e21_V_per_m2": 3.13, "asymmetry": 0.07}, "C22": {"Vzz_1e21_V_per_m2": 3.1, "asymmetry": 0.1}, "H1": {"Vzz_1e21_V_per_m2": 2.85, "asymmetry": 0.08, "isotope": "2H", "quadrupole_coupling_size_MHz": 0.197, "highest_NQR_line_MHz": 0.152}, "H2": {"Vzz_1e21_V_per_m2": 2.86, "asymmetry": 0.06, "isotope": "2H", "quadrupole_coupling_size_MHz": 0.197, "highest_NQR_line_MHz": 0.151}, "H3": {"Vzz_1e21_V_per_m2": 2.84, "asymmetry": 0.06, "isotope": "2H", "quadrupole_coupling_size_MHz": 0.197, "highest_NQR_line_MHz": 0.15}, "H4": {"Vzz_1e21_V_per_m2": 2.83, "asymmetry": 0.05, "isotope": "2H", "quadrupole_coupling_size_MHz": 0.196, "highest_NQR_line_MHz": 0.149}, "H5": {"Vzz_1e21_V_per_m2": 2.87, "asymmetry": 0.07, "isotope": "2H", "quadrupole_coupling_size_MHz": 0.199, "highest_NQR_line_MHz": 0.153}, "H6": {"Vzz_1e21_V_per_m2": 2.87, "asymmetry": 0.07, "isotope": "2H", "quadrupole_coupling_size_MHz": 0.198, "highest_NQR_line_MHz": 0.152}, "H7": {"Vzz_1e21_V_per_m2": 2.92, "asymmetry": 0.06, "isotope": "2H", "quadrupole_coupling_size_MHz": 0.202, "highest_NQR_line_MHz": 0.154}, "H8": {"Vzz_1e21_V_per_m2": 2.86, "asymmetry": 0.07, "isotope": "2H", "quadrupole_coupling_size_MHz": 0.198, "highest_NQR_line_MHz": 0.151}, "H9": {"Vzz_1e21_V_per_m2": 2.88, "asymmetry": 0.05, "isotope": "2H", "quadrupole_coupling_size_MHz": 0.199, "highest_NQR_line_MHz": 0.152}, "H10": {"Vzz_1e21_V_per_m2": 2.86, "asymmetry": 0.08, "isotope": "2H", "quadrupole_coupling_size_MHz": 0.197, "highest_NQR_line_MHz": 0.152}, "H11": {"Vzz_1e21_V_per_m2": 2.82, "asymmetry": 0.06, "isotope": "2H", "quadrupole_coupling_size_MHz": 0.195, "highest_NQR_line_MHz": 0.149}, "H12": {"Vzz_1e21_V_per_m2": 2.83, "asymmetry": 0.06, "isotope": "2H", "quadrupole_coupling_size_MHz": 0.196, "highest_NQR_line_MHz": 0.15}, "H13": {"Vzz_1e21_V_per_m2": 2.85, "asymmetry": 0.06, "isotope": "2H", "quadrupole_coupling_size_MHz": 0.197, "highest_NQR_line_MHz": 0.151}, "H14": {"Vzz_1e21_V_per_m2": 2.92, "asymmetry": 0.06, "isotope": "2H", "quadrupole_coupling_size_MHz": 0.202, "highest_NQR_line_MHz": 0.154}, "H15": {"Vzz_1e21_V_per_m2": 2.92, "asymmetry": 0.07, "isotope": "2H", "quadrupole_coupling_size_MHz": 0.202, "highest_NQR_line_MHz": 0.155}, "H16": {"Vzz_1e21_V_per_m2": 2.85, "asymmetry": 0.06, "isotope": "2H", "quadrupole_coupling_size_MHz": 0.197, "highest_NQR_line_MHz": 0.15}, "H17": {"Vzz_1e21_V_per_m2": 2.85, "asymmetry": 0.05, "isotope": "2H", "quadrupole_coupling_size_MHz": 0.197, "highest_NQR_line_MHz": 0.151}, "As": {"Vzz_1e21_V_per_m2": -24.4, "asymmetry": 0.08, "Vzz_axis": "at 55° to its shortest bond (to C)", "isotope": "75As", "quadrupole_coupling_size_MHz": 184, "highest_NQR_line_MHz": 91.9}}}, "structure": {"cell": {"a": 12.034, "b": 5.79, "c": 12.296, "beta": 114.77}, "sites": [["C", "2a", 0.0236, 0, 0.3016], ["C", "2a", 0.0207, 0.1919, 0.3644], ["C", "2a", 0.0375, 0.2532, 0.8802], ["C", "2a", 0.0492, 0.4586, 0.8252], ["C", "2a", 0.0995, 0.1955, 0.49], ["C", "2a", 0.1061, 0.2156, 1.0018], ["C", "2a", 0.1336, 0.6244, 0.8967], ["C", "2a", 0.1717, 0.0074, 0.537], ["C", "2a", 0.1887, 0.3823, 0.071], ["C", "2a", 0.2023, 0.5864, 0.0177], ["C", "2a", 0.2506, 0.9677, 0.6624], ["C", "2a", 0.2593, 0.1295, 0.7511], ["C", "2a", 0.271, 0.7731, 0.3748], ["C", "2a", 0.2967, 0.9586, 0.3169], ["C", "2a", 0.3185, 0.7627, 0.6998], ["C", "2a", 0.3317, 0.0873, 0.8712], ["C", "2a", 0.3474, 0.5802, 0.4065], ["C", "2a", 0.3913, 0.7214, 0.82], ["C", "2a", 0.398, 0.9508, 0.2903], ["C", "2a", 0.3983, 0.8827, 0.9064], ["C", "2a", 0.4497, 0.5737, 0.3808], ["C", "2a", 0.4744, 0.7582, 0.3219], ["H", "2a", 0.0268, 0.6215, 0.1726], ["H", "2a", 0.0389, 0.8378, 0.6758], ["H", "2a", 0.0945, 0.0559, 0.042], ["H", "2a", 0.0985, 0.3442, 0.5434], ["H", "2a", 0.1456, 0.7845, 0.8574], ["H", "2a", 0.2075, 0.289, 0.7262], ["H", "2a", 0.2425, 0.3564, 0.166], ["H", "2a", 0.2371, 0.1084, 0.2929], ["H", "2a", 0.2666, 0.7166, 0.0714], ["H", "2a", 0.313, 0.6335, 0.6337], ["H", "2a", 0.3276, 0.4342, 0.4509], ["H", "2a", 0.3338, 0.2131, 0.9375], ["H", "2a", 0.4173, 0.0956, 0.2448], ["H", "2a", 0.441, 0.56, 0.8465], ["H", "2a", 0.4527, 0.8455, 1.0002], ["H", "2a", 0.4467, 0.2508, 0.6993], ["H", "2a", 0.5096, 0.4243, 0.4068], ["As", "2a", 0.1287, 0.7712, 0.4127]], "relaxed_in": "r²SCAN+rVV10", "starting_structure": "a measured one from the Crystallography Open Database"}, "ground_state": {"method": "r²SCAN+rVV10", "program": "dft", "energy_above_hull_meV_per_atom": 193, "magnetic_order": "none"}, "notes_on_the_results": {"notes": ["Among the atoms of As, Vzz lies along 2 different directions.", "By Löwdin's projections, As's p orbital along the axis of Vzz holds 1.30 electrons, and the two across it 0.82 each on average. These counts move charge from anions to cations, so they compare only between sites with like neighbours, and to about 0.03 electron. In our tests such counts followed large changes of a gradient, but not always those of about 10%.", "Where the asymmetry is near 1, Vzz's sign and axis say little.", "The remaining notes are on the crystal's structure and ground state.", "Its volume ends 7% smaller than in the measured structure from which it began. The calculation leaves out thermal and zero-point expansion."]}, "run_times": {"this_property": ["r²SCAN+rVV10 single point with electric field gradients (80 atoms, 63 k-points): 50 s on 16 vCPUs (Intel Xeon).", "r²SCAN+rVV10 single point (80 atoms, 63 k-points): 84 s on 16 vCPUs (Intel Xeon).", "Together these used 36 vCPU-minutes."]}}